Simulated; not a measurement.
{"formula": "Sr2V2O7", "space_group": "P-1", "property": "elastic stiffness", "method": {"name": "r²SCAN, from the stresses under strains of about 1% with the atoms relaxed, at 0 K", "program": "dft", "known_error": "In our tests of r²SCAN on semiconductors and insulators without moments, the bulk modulus was typically 6% from the measured one (167 crystals), and the shear modulus 4%, mostly too high (57)."}, "notes": ["The constants are the independent ones, in Voigt's notation, with x along a and y in the plane of a and b.", "The first three moduli are a polycrystal's, as Hill's means of Reuss's and Voigt's bounds, and they give the sound speeds and the Debye temperature. The hydrostatic bulk modulus is a single crystal's, in the limit of zero pressure. The minimum conductivity is Cahill's estimate of what vibrations alone would carry in the same solid fully disordered, at high temperature, and isn't the crystal's.", "An elastically stable crystal can still have unstable vibrations.", "The remaining notes are on the crystal's structure and ground state.", "In our tests on thirteen oxides of pentavalent V, the gap in r²SCAN was from 13% narrower than the measured one to 30% wider, and more often wider."], "structure": {"cell": {"a": 7.051, "b": 7.098, "c": 12.981, "alpha": 99.21, "beta": 93.59, "gamma": 90.84}, "sites": [["Sr", "2i", 0.0751, 0.3419, 0.3444], ["Sr", "2i", 0.2469, 0.7335, 0.1536], ["Sr", "2i", 0.329, 0.2857, 0.6389], ["Sr", "2i", 0.3656, 0.874, 0.862], ["V", "2i", 0.1581, 0.8188, 0.4172], ["V", "2i", 0.1649, 0.196, 0.0891], ["V", "2i", 0.2205, 0.3987, 0.8909], ["V", "2i", 0.4453, 0.802, 0.6132], ["O", "2i", 0.0088, 0.3266, 0.5455], ["O", "2i", 0.0075, 0.8715, 0.8407], ["O", "2i", 0.0495, 0.9711, 0.3505], ["O", "2i", 0.0732, 0.2826, 0.9722], ["O", "2i", 0.0742, 0.4341, 0.7887], ["O", "2i", 0.3004, 0.6747, 0.3405], ["O", "2i", 0.3013, 0.3628, 0.1651], ["O", "2i", 0.3025, 0.6585, 0.6705], ["O", "2i", 0.3042, 0.9362, 0.5304], ["O", "2i", 0.3089, 0.0091, 0.0534], ["O", "2i", 0.3132, 0.6032, 0.9575], ["O", "2i", 0.3842, 0.3183, 0.4508], ["O", "2i", 0.3914, 0.2525, 0.8405], ["O", "2i", 0.4587, 0.034, 0.2901]], "relaxed_in": "r²SCAN", "starting_structure": "a calculated one from the Materials Project"}, "values": {"bulk_modulus_GPa": 57.8, "shear_modulus_GPa": 25.5, "young_modulus_GPa": 66.7, "poisson_ratio": 0.31, "elastically_stable": true, "elastic_constants_GPa": {"C11": 109, "C12": 20.7, "C13": 37.8, "C22": 104, "C23": 40.5, "C33": 127, "C44": 23.7, "C55": 23.3, "C66": 14.8, "C14": -7.3, "C15": 3.6, "C16": 1.5, "C24": -3.6, "C25": -3.8, "C26": 0.9, "C34": -11.5, "C35": -9.0, "C36": -3.9, "C45": -1.3, "C46": -3.2, "C56": -3.1}, "density_g_per_cm3": 4.04, "hydrostatic_bulk_modulus_GPa": 55.9, "bulk_modulus_bounds_GPa": [55.9, 59.8], "shear_modulus_bounds_GPa": [22.5, 28.4], "universal_anisotropy_index": 1.4, "bulk_over_shear_modulus": 2.27, "young_moduli_along_x_y_z_GPa": [93.6, 90.3, 92.9], "linear_compressibilities_along_x_y_z_per_TPa": [6.64, 6.81, 4.44], "longitudinal_sound_speed_km_per_s": 4.77, "transverse_sound_speed_km_per_s": 2.51, "mean_sound_speed_km_per_s": 2.81, "debye_temperature_K": 343, "minimum_lattice_thermal_conductivity_W_per_m_K": 0.91}, "ground_state": {"method": "r²SCAN", "program": "dft", "energy_above_hull_meV_per_atom": 0, "magnetic_order": "none"}, "run_times": {"this_property": ["r²SCAN relaxation in a fixed cell for the elastic constants, 13 runs (44 atoms, 32 k-points): from 88 s (5 steps) to 5.7 min (9 steps) on 16 vCPUs, summing to 35 min."]}}